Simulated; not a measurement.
{"formula": "Ga0.923B0.077P", "space_group": "F-43m", "property": "random alloy", "of": {"alloy": "Ga1-xBxP", "x": 0.077}, "method": {"name": "r²SCAN on a special quasirandom cell of 130 atoms, at 0 K and without the entropy of mixing; the gap is HSE06's without spin–orbit coupling, self-consistent on one k-point, plus what a dense mesh adds in the end members, and with degenerate band edges averaged", "program": "The DFT code, and icet 4.0 for the arrangement", "known_error": "In our tests on 14 alloys of tetrahedral semiconductors, the gap (with spin–orbit coupling, where that was calculated) was on average 0.2 eV narrower than the measured one (mostly at low temperature); and outside the nitrides the bowing was on average 0.1 eV off, and usually too small."}, "notes": ["The gap with spin–orbit coupling is HSE06's, less the 0.03 eV that the coupling takes from the end members' gaps in r²SCAN, in proportion.", "In our tests two codes' mixing energies differed by up to 1.3 meV per atom, which here would be 0.04 eV in the interaction parameter.", "The distances are means over each shared site's 4 nearest atoms.", "Coordinates of k are in the reciprocal axes of the conventional cell."], "structure": {"cell": {"a": 5.38}, "sites": [[{"Ga": 0.923, "B": 0.077}, "4a", 0, 0, 0], ["P", "4c", 0.25, 0.25, 0.25]], "relaxed_in": "r²SCAN", "starting_structure": "one between the relaxed GaP and BP, both begun in the structure of GaP, which is a measured one from the Crystallography Open Database"}, "values": {"band_gap_eV": 2.16, "band_gap_with_spin_orbit_eV": 2.13, "gap_type": "indirect", "valence_top_at": "Γ", "conduction_bottom_at": "near k = (0.85, 0, 0)", "least_direct_gap_at_the_points_calculated_eV": 2.94, "bowing_at_this_x_eV": 1.04, "end_members_gaps_in_this_structure_eV": {"GaP": 2.26, "BP": 1.96}, "mixing_energy_meV_per_atom": 42.4, "interaction_parameter_eV_per_shared_site": 1.195, "formation_energy_eV_per_atom": -0.48, "density_g_per_cm3": 4.1, "volume_Å3_per_atom": 19.46, "volume_above_vegards_law_percent": -0.1, "mean_nearest_neighbour_distances_Å": {"Ga–P": 2.36, "B–P": 2.06}}, "ground_state": {"method": "r²SCAN", "program": "dft", "energy_above_hull_meV_per_atom": 42}, "notes_on_the_results": {"notes": ["The structure is the supercell's average, in GaP's symmetry, and the atoms lie up to 0.36 Å from its sites. A learned potential took the relaxation's first steps, and DFT finished it.", "The formation energy is relative to α-Ga, α-rhombohedral B and black P (measured enthalpies usually start from red P or else from white P, which lies higher)."]}, "run_times": {"this_property": ["r²SCAN single point, 3 runs (2 atoms): from 5 s (1,024 k-points) to 10 s (520 k-points) on 4 vCPUs, summing to 21 s.", "r²SCAN relaxation (2 atoms, 6×6×6 k-mesh, 4 steps): 5 s on 4 vCPUs (Intel Xeon).", "r²SCAN single point with band energies, 4 runs (2 atoms): from 4 s (6×6×6 k-mesh, bands at 69 k-points) to 6 s (65 k-points, bands at 4 k-points) on 4 vCPUs, summing to 19 s.", "The learned potential PET-MAD, first guess at the structure, which DFT may not use (2 atoms): 16 s on 4 vCPUs (AMD EPYC).", "r²SCAN single point, 3 runs (2 atoms): from 5 s (7×7×7 k-mesh, spin-polarised) to 9 s (520 k-points) on 4 vCPUs (Intel Xeon), summing to 19 s.", "r²SCAN relaxation (2 atoms, 7×7×7 k-mesh, 4 steps): 4 s on 4 vCPUs (Intel Xeon).", "r²SCAN relaxation (130 atoms, 2×2×2 k-mesh, 5 steps): 5.0 min on 16 vCPUs (Intel Xeon).", "r²SCAN single point with band energies, 3 runs (2 atoms): from 4 s (7×7×7 k-mesh, bands at 13 k-points) to 7 s (7×7×7 k-mesh, bands at 97 k-points) on 4 vCPUs (Intel Xeon), summing to 16 s.", "r²SCAN single point with band energies (130 atoms, 1 k-point, bands at 4 k-points): 33 s on 16 vCPUs (AMD EPYC).", "The learned potential PET-MAD, relaxations of the shaken end members, with the choice of their supercell (130 atoms): 53 s on 4 vCPUs (Intel Xeon).", "HSE06 single point with band energies, 2 runs (2 atoms, bands at 4 k-points): 5 s (6×6×6 k-mesh) and 8 s (65 k-points) on 16 vCPUs (AMD EPYC).", "HSE06 single point with band energies, 2 runs (2 atoms, bands at 4 k-points): 4 s (9×9×9 k-mesh) and 5 s (65 k-points) on 16 vCPUs.", "icet and the learned potential PET-MAD, search for a special quasirandom structure, and its relaxation to start DFT from (130 atoms): 48 s on 4 vCPUs (Intel Xeon).", "r²SCAN+SOC single point with band energies (2 atoms, 65 k-points, bands at 4 k-points): 10 s on 4 vCPUs (AMD EPYC).", "r²SCAN+SOC single point with band energies (2 atoms, 65 k-points, bands at 4 k-points): 6 s on 4 vCPUs (Intel Xeon).", "HSE06 single point with unfolded bands (130 atoms, 1 k-point, bands at 2 k-points): 32 min on 32 vCPUs (Intel Xeon).", "Together these used 19 vCPU-hours.", "Its runs, timed or not, include those on its pure end members."]}}